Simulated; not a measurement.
{"formula": "Zr2Ni3PtSi4", "space_group": "P-4m2", "property": "plasma frequency and Fermi velocity", "method": {"name": "r²SCAN", "program": "The DFT code and BoltzTraP2 26.3.1", "known_error": "In our tests on 28 metals, its plasma frequencies missed the measured ones by 13% in the median and were mostly too high, most of all in the magnets Fe and FeSn, at 1.7 and 2.6 times the measured."}, "notes": ["BoltzTraP2 interpolated the bands from 147 irreducible k-points. The sums over the Fermi surface are at 300 K, without spin–orbit coupling. The plasma frequency is Drude's, unscreened. All electrons are taken to have one mean free path λ, which isn't calculated. Correlations that make electrons heavier are left out."], "structure": {"cell": {"a": 3.883, "c": 9.357}, "sites": [["Zr", "2g", 0, 0.5, 0.263], ["Ni", "1a", 0, 0, 0], ["Ni", "2g", 0, 0.5, 0.6201], ["Pt", "1b", 0.5, 0.5, 0], ["Si", "1c", 0.5, 0.5, 0.5], ["Si", "1d", 0, 0, 0.5], ["Si", "2g", 0, 0.5, 0.8551]], "relaxed_in": "r²SCAN", "starting_structure": "a calculated one from the Alexandria database"}, "values": {"plasma_frequency_eV": 3.39, "rms_fermi_velocity_1e5_m_per_s": 3.96, "resistivity_times_mean_free_path_1e-16_ohm_m2": 18.5, "lowest_plasma_frequency_eV": 2.42, "highest_plasma_frequency_eV": 3.79, "resistivity_times_mean_free_path_along_best_axis_1e-16_ohm_m2": 15.0, "resistivity_times_mean_free_path_along_worst_axis_1e-16_ohm_m2": 35.2}, "ground_state": {"method": "r²SCAN", "program": "dft", "energy_above_hull_meV_per_atom": 15, "magnetic_order": "none"}, "notes_on_the_results": {"notes": ["The plasma frequency is 3.79 eV in the ab plane and 2.42 along c, with a root mean square of 3.39. On their own k-mesh, these sums have 0.40 states per eV and atom at the Fermi level.", "The resistivity times λ is 15.0 × 10⁻¹⁶ Ω m² in the ab plane and 35.2 along c, with a harmonic mean of 18.5."]}, "run_times": {"this_property": ["r²SCAN single point with band energies (10 atoms, 294 k-points, bands at 72 k-points): 25 s on 4 vCPUs (AMD EPYC).", "r²SCAN single point with band energies, 2 runs (10 atoms, 294 k-points): 12 s (bands at 147 k-points) and 19 s (bands at 320 k-points) on 16 vCPUs (AMD EPYC).", "BoltzTraP2, band interpolation and Boltzmann transport, 2 runs (10 atoms, 5 bands): 3 s (147 irreducible k-points) and 4 s (72 irreducible k-points) on 4 vCPUs (AMD EPYC).", "Together these used 10 vCPU-minutes."]}}